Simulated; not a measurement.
{"formula": "Tl2Sr3Br8", "space_group": "C2/m", "property": "Bader charges", "method": {"name": "r²SCAN+rVV10, with Bader's analysis of the density", "program": "our DFT code", "known_error": "In our tests on over 100 crystals, our DFT code's and VASP's mean charges of an element differed by 0.01 e in the median, and by about 0.3 e at most, in perchlorates, where our DFT code's match a calculation with all the electrons."}, "notes": ["A Bader charge is not an oxidation state: in a salt it's usually smaller, and in an alloy it also counts how the atoms share the space.", "Our own script averages the atoms' charges, and gives any maximum of the density on a bond between two like atoms of a non-metal or metalloid to those atoms.", "The values leave out spin–orbit coupling.", "The remaining notes are on the crystal's structure and ground state.", "Without spin–orbit coupling, the gap in r²SCAN+rVV10 of a halide of Tl or Pb is typically about 10% too narrow.", "With spin–orbit coupling a gap in r²SCAN+rVV10 is usually too narrow, so it needn't be nearer the real one than the gap without."], "values": {"mean_charges_e": {"Tl": 0.73, "Sr": 1.58, "Br": -0.78}, "mean_basin_volumes_Å3": {"Tl": 34.1, "Sr": 19.5, "Br": 44.1}}, "structure": {"cell": {"a": 15.913, "b": 8.983, "c": 7.696, "beta": 109.54}, "sites": [["Tl", "4i", 0.2702, 0, 0.8416], ["Sr", "2a", 0, 0, 0], ["Sr", "4h", 0, 0.2595, 0.5], ["Br", "4i", 0.1078, 0, 0.4121], ["Br", "4i", 0.3805, 0, 0.5537], ["Br", "8j", 0.114, 0.2316, 0.9024]], "relaxed_in": "r²SCAN+rVV10", "starting_structure": "a calculated one from the Alexandria database"}, "ground_state": {"method": "r²SCAN+rVV10", "program": "our DFT code", "energy_above_hull_meV_per_atom": 83, "magnetic_order": "none"}, "notes_on_the_results": {"notes": ["The basins leave out 8% of the cell, where the density is under 0.001 electrons per bohr³."]}, "run_times": {"this_property": ["Our DFT code, r²SCAN+rVV10 single point with Bader charges (13 atoms, 84 k-points): 14 s on 16 vCPUs (Intel Xeon)."]}}